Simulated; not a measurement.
{"formula": "CrTaO4", "space_group": "P2_1/c", "property": "Bader charges", "method": {"name": "r²SCAN+U (U = 1 eV on Cr), with Bader's analysis of the density", "program": "our DFT code", "known_error": "In our tests on over 100 crystals, our DFT code's and VASP's mean charges of an element differed by 0.01 e in the median, and by about 0.3 e at most, in perchlorates, where our DFT code's match a calculation with all the electrons."}, "notes": ["A Bader charge is not an oxidation state: in a salt it's usually smaller, and in an alloy it also counts how the atoms share the space.", "Our own script averages the atoms' charges, and gives any maximum of the density on a bond between two like atoms of a non-metal or metalloid to those atoms.", "The values leave out spin–orbit coupling.", "The remaining notes are on the crystal's structure and ground state.", "In our tests on oxides, the gap in r²SCAN with a U missed measured ones by 0.5 eV on average, and was about as often too wide as too narrow.", "r²SCAN+U can choose the wrong magnetic order, or give one to a crystal that really has none."], "caution": "The crystal's structure or ground state is in some doubt; see the notes after the results.", "values": {"mean_charges_e": {"Cr": 1.92, "Ta": 3.06, "O": -1.25}, "mean_basin_volumes_Å3": {"Cr": 7.9, "Ta": 8.9, "O": 12.2}}, "structure": {"cell": {"a": 5.535, "b": 4.677, "c": 5.561, "beta": 114.28}, "sites": [["Cr", "2a", 0, 0, 0], ["Ta", "2d", 0.5, 0, 0.5], ["O", "4e", 0.1574, 0.1951, 0.3551], ["O", "4e", 0.3509, 0.6952, 0.6539]], "relaxed_in": "r²SCAN+U (U = 1 eV on Cr)", "starting_structure": "a calculated one from the Alexandria database"}, "ground_state": {"method": "r²SCAN+U", "program": "our DFT code", "energy_above_hull_meV_per_atom": 13, "magnetic_order": "antiferromagnetic"}, "notes_on_the_results": {"notes": ["The remaining notes are on the crystal's structure and ground state.", "The crystal lies 13 meV per atom above another structure of this formula, one from the Materials Project in space group I4_1md."]}, "run_times": {"this_property": ["Our DFT code, r²SCAN+U single point with Bader charges (24 atoms, 144 k-points, spin-polarised): 40 s on 16 vCPUs (AMD EPYC)."]}}